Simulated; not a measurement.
{"formula": "CaEu2AsCl3", "space_group": "P4/mmm", "property": "plasma frequency and Fermi velocity", "method": {"name": "r²SCAN+rVV10", "program": "The DFT code and BoltzTraP2 26.3.1", "known_error": "In our tests on 28 metals, its plasma frequencies missed the measured ones by 13% in the median and were mostly too high, most of all in the magnets Fe and FeSn, at 1.7 and 2.6 times the measured."}, "notes": ["BoltzTraP2 interpolated the bands from 252 irreducible k-points. The sums over the Fermi surface are at 300 K, without spin–orbit coupling. The plasma frequency is Drude's, unscreened. All electrons are taken to have one mean free path λ, which isn't calculated. Correlations that make electrons heavier are left out.", "These are the figures of the magnetic order that is given, and can change much with that order.", "The remaining notes are on the crystal's structure and ground state.", "r²SCAN can make the volume of a compound of divalent Eu 5% too small."], "caution": "Some of these results are doubtful; see the notes after them.", "values": {"plasma_frequency_eV": 0.44, "rms_fermi_velocity_1e5_m_per_s": 2.05, "resistivity_times_mean_free_path_1e-16_ohm_m2": 647, "lowest_plasma_frequency_eV": 0.19, "highest_plasma_frequency_eV": 0.52, "resistivity_times_mean_free_path_along_best_axis_1e-16_ohm_m2": 485, "resistivity_times_mean_free_path_along_worst_axis_1e-16_ohm_m2": null, "spin_polarisation_of_current_percent": 100}, "structure": {"cell": {"a": 5.888, "c": 5.803}, "sites": [["Ca", "1a", 0, 0, 0], ["Eu", "2e", 0, 0.5, 0.5], ["As", "1b", 0, 0, 0.5], ["Cl", "1d", 0.5, 0.5, 0.5], ["Cl", "2f", 0, 0.5, 0]], "relaxed_in": "r²SCAN+rVV10", "starting_structure": "a calculated one from the Open Quantum Materials Database"}, "ground_state": {"method": "r²SCAN+rVV10", "program": "dft", "energy_above_hull_meV_per_atom": 28, "magnetic_order": "ferromagnetic", "kind_of_order_is_decided_in_this_method": false}, "notes_on_the_results": {"notes": ["The plasma frequency is 0.52 eV in the ab plane and 0.19 along c, with a root mean square of 0.44.", "The resistivity times λ is 485 × 10⁻¹⁶ Ω m² in the ab plane and 1900 along c, with a harmonic mean of 647. A product of over 999 isn't given as a value, since it is only rough, and the k-mesh's noise can make it far too low.", "The mean plasma frequency is 0.44 eV for the majority spin and 0.00 eV for the minority spin, which add in squares. In these sums the two spins have 0.05 and 0.00 states per eV and atom. With one relaxation time, the current's spin polarisation is 100%, in favour of the majority spin.", "A plasma frequency under 0.2 eV may be mostly the k-mesh's noise.", "r²SCAN+rVV10 puts europium's filled 4f states too high, so the real crystal may be a semiconductor, with no Fermi surface.", "In this method it has few carriers, whose number rests on a slight overlap of the bands, so these figures are only rough.", "The remaining notes are on the crystal's structure and ground state.", "The magnetic order is undecided, since the lowest states are too close to rank with confidence.", "r²SCAN puts europium's filled 4f states too high, which often closes a gap, and then makes its magnetic order unreliable. In that functional the crystal's electrons nearly fill whole bands, so the real one may well be a semiconductor.", "r²SCAN+rVV10 can choose the wrong magnetic order in a metal."]}, "run_times": {"this_property": ["r²SCAN+rVV10 single point with band energies, 5 runs (7 atoms, 432 k-points, spin-polarised): from 21 s (bands at 48 k-points) to 36 s (bands at 320 k-points) on 16 vCPUs (Intel Xeon), summing to 2.4 min.", "BoltzTraP2, band interpolation and Boltzmann transport, 3 runs (7 atoms, 20 bands): from 5 s (252 irreducible k-points) to 7 s (112 irreducible k-points) on 4 vCPUs (AMD EPYC), summing to 19 s.", "Together these used 39 vCPU-minutes."]}}